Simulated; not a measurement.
{"formula": "Ni9Ga2Sb", "space_group": "P4/mmm", "property": "orbital make-up of the electronic states", "method": {"name": "r²SCAN, with Löwdin's projections of the states", "program": "our DFT code", "known_error": "In our tests on 61 crystals, our DFT code and VASP agreed within 0.05 eV on a centre and 1 point on a share nine times in ten, but another choice of orbitals often changes a share by 10 to 60% of itself, and typically moves a centre by 0.1 eV, or by 0.3 for an early metal's d and 0.7 for a metal's p."}, "notes": ["Our DFT code projects the states on free atoms' orbitals, made orthogonal by Löwdin's method, and our own script averages over energy, so counts and shares are approximate.", "A shell's centre is the mean energy of the middle 80% of its filled states, over all its element's atoms, and its marks are the means around their 10% and 90% points. Its count includes its share of the bonds, so a formally empty shell has one too.", "Energies are from the Fermi level, and states are counted down to −12 eV, or −17 for Ga 4s, Ga 4p, Sb 5s and Sb 5p. A shell may have gaps between its marks, so its centre is a mean and needn't be a level. Weight in a distant band can pull a mark far out, and the centre too.", "Densities of states are of both spins, and are converged to about 5%, except beside narrow peaks and in dips. Those at the Fermi level are averaged over about 0.1 eV, so beside a steep edge they take in its tail.", "The rest of the states lies in shells that aren't named, such as most elements' outer s, or in no orbital, as between the atoms. Most metals' empty p shells aren't projected on, so their neighbours' counts and shares take in part of that weight.", "These states are calculated without spin–orbit coupling, which would split Sb 5p."], "caution": "The crystal's structure or ground state is in some doubt; see the notes after the results.", "values": {"filled_shells": {"Ni 3d": {"electrons_per_atom": 8.9, "centre_eV": -1.98, "lower_mark_eV": -3.8, "upper_mark_eV": -0.7}, "Ga 4s": {"electrons_per_atom": 1.3, "centre_eV": -7.4, "lower_mark_eV": -9.7, "upper_mark_eV": -2.1}, "Ga 4p": {"electrons_per_atom": 2.5, "centre_eV": -4.34, "lower_mark_eV": -7.5, "upper_mark_eV": -1.9}, "Sb 5s": {"electrons_per_atom": 1.6, "centre_eV": -10.91, "lower_mark_eV": -12.8, "upper_mark_eV": -3.8}, "Sb 5p": {"electrons_per_atom": 3.5, "centre_eV": -5.49, "lower_mark_eV": -7.8, "upper_mark_eV": -2.5}}, "states_at_the_fermi_level_per_eV_per_atom": 0.46, "mean_states_per_eV_per_atom_in_ranges_from_the_fermi_level": {"−1.5 to 0 eV": 1.95, "−0.3 to 0 eV": 0.46, "0 to 0.3 eV": 0.53, "0 to 1.5 eV": 0.44}, "shares_at_the_fermi_level_percent": {"Ni 3d": 91, "Ga 4p": 3, "Sb 5p": 2, "Ga 4s": 1, "the rest": 3}, "states_at_the_fermi_level_per_eV_per_atom_of_its_element": {"Ni 3d": 0.56, "Ga 4s": 0.034, "Ga 4p": 0.08, "Sb 5s": 0.007, "Sb 5p": 0.093}}, "structure": {"cell": {"a": 3.599, "c": 10.712}, "sites": [["Ni", "1a", 0, 0, 0], ["Ni", "2e", 0, 0.5, 0.5], ["Ni", "2g", 0, 0, 0.3375], ["Ni", "4i", 0, 0.5, 0.1764], ["Ga", "2h", 0.5, 0.5, 0.3395], ["Sb", "1c", 0.5, 0.5, 0]], "relaxed_in": "r²SCAN", "starting_structure": "a calculated one from the Alexandria database"}, "ground_state": {"method": "r²SCAN", "program": "our DFT code", "energy_above_hull_meV_per_atom": 4, "magnetic_order": "antiferromagnetic", "kind_of_order_is_decided_in_this_method": false}, "notes_on_the_results": {"notes": ["Within 1.5 eV of the Fermi level the density of states, per eV and atom and averaged over about 0.1 eV, is highest (3.20) at −1.35 eV. It stays above half of that from −1.68 to −0.63 eV, which reaches beyond those 1.5 eV. Within 1.5 eV of the Fermi level it is lowest (0.32) at +1.20 eV.", "The remaining notes are on the crystal's structure and ground state.", "The magnetic order is undecided, since the lowest states are too close to rank with confidence. DFT often gives a metal weak moments that the real one lacks, so this one's may not be real."]}, "run_times": {"this_property": ["Our DFT code, r²SCAN single point with density of states (24 atoms, 300 k-points, 972-point k-mesh for the density of states, spin-polarised): 1.7 min on 16 vCPUs (AMD EPYC)."]}}